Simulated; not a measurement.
{"property": "capture of carriers at a defect's level", "host": "rutile TiO₂", "formula": "TiO2", "space_group": "P4_2/mnm", "defect": "Ag on a site of Ti", "symbol": "Ag_Ti", "level": "(+1/0)", "series": ["Capture at the levels of Ag_Ti in rutile TiO₂", "Capture at the (+1/0) level of Ag_Ti in rutile TiO₂, alone and with a neighbouring defect", "Capture at the (+1/0) level of defects on a site of Ti in rutile TiO₂", "Capture at the (+1/0) level of Ag on a cation's site, in several hosts"], "method": "Every value is calculated by DFT, and not measured, in our plane-wave PAW DFT code. Each is under its method's name: the screened hybrid HSE06; DD-r²SCAN, which is r²SCAN with a share of 1/ε∞ = 0.143 of unscreened exact exchange; the middle-range hybrid HISS; or plain r²SCAN, whose gap is too narrow. The cell has 144 sites, on r²SCAN's lattice, with one mean-value k-point and smooth cutoffs centred on 510 eV (HSE06 and HISS) and 540 eV (DD-r²SCAN and r²SCAN). Each charge's start came from a search of many sites, shapes and spins in r²SCAN and HSE06. HSE06 relaxed those starts. To find two states that a downhill path joins, one charge's structure is then given the other charge and relaxed. Each method relaxed both states at those spins, and followed each along the line through the minima, with closed shells kept unpolarised. Lower electronic states were searched for at both minima's structures, and not at the other points. The points take a looser SCF tolerance than the default, which moved a test's energy by under 0.2 meV. Where the carrier leaves its orbital on the defect, the difference of the two curves is extended as a straight line. Levels have Kumagai and Oba's correction (Phys. Rev. B 89, 195205), and count from that method's own band edges. The ions beyond the cell are added, as a second vibration that a point charge displaces, to the relaxation energies, Huang–Rhys factors, light, barriers and cross-sections. Cross-sections follow Alkauskas, Yan and Van de Walle (Phys. Rev. B 90, 075202), on each method's anharmonic curves. All take HSE06's electron–phonon coupling with the bands within 26 meV of the edge, uncorrected for the cell's charge, and a point charge's Sommerfeld factor at HSE06's harmonic mean mass. That analysis is by our own code. There is no spin–orbit coupling, dispersion term, vibrational entropy or narrowing of the gap by vibrations.", "lab_check": {"result": "This kind missed most of the marks that were set before it was compared with measurements. Only its levels passed. The figures are HSE06's, mostly for Si, Ge and GaN, and no gate oxide or silicon nitride was checked.", "levels": "Passed in HSE06 and DD-r²SCAN, and missed in the other two. 55 of 57 were found, and missed by 0.13 eV on average (10% of the gap), and by up to 0.67. DD-r²SCAN's missed by 0.13, HISS's by 0.18 and r²SCAN's by 0.28. Differences within a host missed by 0.14 eV, which is 90% of their mean size, though those over 0.2 eV had the right sign in 93% of pairs. The only three in oxides (Ga₂O₃ and ZnO) were all about 0.4 eV too shallow (34 to 71% of their depth). HSE06's gaps of GaN and AlN are 8% too narrow, and the other hybrids' 5 to 16% too wide. Oxides' gaps may be further off.", "relaxation_energies": "Missed. 20 were too large by 0.17 eV on average (53% of the measured mean), as an offset and not a factor, and the other hybrids' were larger still. In GaN about 0.07 eV of that comes from how the measured ones are defined. Changes within a host were good to 28%, and those over 0.1 eV had the right sign in 96% of pairs. Ten phonon energies were 37% too low, largely as they leave out the ions beyond the cell.", "light": "Missed. All 16 energies were too low, by 0.45 eV on average (17%; DD-r²SCAN's missed by 12% and HISS's by 11%) and by up to 1.3 in ZnO, though changes over 0.2 eV within a host all had the right sign. Ten widths in GaN were within 11% on average, but their order was unreliable.", "cross_sections": "Missed badly. 30 of 44 got a value. The 16 that release under three times their relaxation energy were off by a median factor of 10, and by up to 10⁵. The other 14 were off by a median factor of about 6,000, and by up to 10¹⁰ or more, nearly all too low, as were all 7 at attractive centres.", "barriers": "Missed. The cross-sections' own had a value for only 11, which missed by 0.02 eV on average, or as much as their size. Of the 16 classical barriers on the curves, 8 were under 0.1 eV, and the rest were 0.12 to 2.3 eV. So a high barrier or a small cross-section here doesn't show that the real capture is slow."}, "known_error": "A random sample, of 69 levels of 25 defects, was repeated in HSE06 in a cell about twice as large, at one k-point. In gaps over 2 eV the levels moved by 0.3% of the gap on average, the relaxation energies by 1.5% of their mean and the barriers by 5% of theirs. In narrower gaps those were 1.3%, 7% and 27%, the last mostly in a few cases. Cross-sections typically moved under twofold, but at worst by over 10⁵ (in Ge). By the later, fuller set of those repeats, about one in nine distances between the minima, and one in seven Huang–Rhys factors, moved by 10% or more. Searching 26 crossings in all coordinates changed their barriers by about 20% of their mean, and lowered 5 by over 0.1 eV. In a small cell, VASP's HSE06 repeated 172 sums of the two relaxation energies to 0.3% of their mean in the wider gaps, and to 0.5% in the narrower. In one more it ended in another electronic state, and was 55% higher. A barrier that rests on an extended curve is rough. Searching 47 defects again, with three times the random moves, found a state that was over 0.1 eV lower at 5 of their 154 stable charges (3%), all in oxides.", "definitions": "Q is the mass-weighted distance along the straight line from the higher charge's minimum (x = 0) to the lower's (x = 1). A charge's relaxation energy is its energy at the other's structure above its own minimum. Its phonon energy is from the cell's curvature along Q about that minimum, and its Huang–Rhys factor counts the phonons in its relaxation. A barrier on the curves is the least classical energy at which the two states meet, with the carrier at its band's edge. Tunnelling or a crossing off the line can make a real activation energy far lower, and a repulsive centre's field adds to it. Marcus's is (released − λ)²/4λ, for the mean relaxation energy λ, where the two are within twofold. A capture is inverted if it releases more than the final charge's relaxation energy. Light's energies are vertical ones, between the level and that band's edge. They're given where they lie in the gap and both charges keep the carrier on the defect, and don't show that it glows. A width is at half height, for a Gaussian. It takes one vibration along the line for all those in the cell, and so is narrower than they would give wherever soft and stiff ones both take part. A cross-section is for direct capture by many phonons alone, into one final structure, and is the coefficient over √(3kT/m), with the density-of-states mass. It leaves out capture through excited or hydrogen-like states, other vibrations, Auger capture and light, so a real one can be far larger. The carrier is taken to be in its band, though many oxides trap holes by themselves. A host's atom between the sites, with an empty site beside it, has sometimes just swung aside by about 1 Å, with its bonds whole. A small v is a vacancy.", "notes_with_values_in_HSE06_unless_they_name_another_method": ["This host has a very soft polar vibration, so its values depend more than most on the cell and the lattice.", "In this host HSE06 traps a hole with no defect, about 0.23 eV from its band's edge, and an electron about 0.21 eV from its own. So a defect binds one only by as much as its level is deeper than that.", "Some of these results are doubtful; see the notes after them."], "band_gap_eV": {"HSE06": 3.42, "DD-r²SCAN": 3.47, "HISS": 4.16, "r²SCAN": 2.22}, "level_above_valence_band_eV": {"HSE06": 0.68, "DD-r²SCAN": 0.73, "HISS": 0.95, "r²SCAN": 0.24}, "distance_between_the_minima_u½Å": {"HSE06": 2.24, "DD-r²SCAN": 1.57, "HISS": 1.36, "r²SCAN": 1.13}, "longest_move_of_an_atom_Å": {"HSE06": 0.13, "DD-r²SCAN": 0.12, "HISS": 0.13, "r²SCAN": 0.1}, "part_of_each_relaxation_energy_from_ions_beyond_the_cell_eV": 0.26, "states": [{"charge": 1, "net_spin_μB": 0, "structure_in_HSE06": "One Ag lies on a 6-fold site of Ti, with 6 O at 1.98 to 1.99 Å.", "relaxation_energy_eV": {"HSE06": 0.81, "DD-r²SCAN": 0.77, "HISS": 0.92, "r²SCAN": 0.6}, "phonon_energy_meV": {"HSE06": 31, "DD-r²SCAN": 43, "HISS": 57, "r²SCAN": 52}, "Huang_Rhys_factor": {"HSE06": 20.0, "DD-r²SCAN": 15.0, "HISS": 14.0, "r²SCAN": 9.4}}, {"charge": 0, "net_spin_μB": 1, "structure_in_HSE06": "One Ag lies on a 6-fold site of Ti, with 6 O at 2.01 to 2.11 Å.", "relaxation_energy_eV": {"HSE06": 0.92, "DD-r²SCAN": 0.87, "HISS": 1.04, "r²SCAN": 0.72}, "phonon_energy_meV": {"HSE06": 34, "DD-r²SCAN": 46, "HISS": 59, "r²SCAN": 55}, "Huang_Rhys_factor": {"HSE06": 22.0, "DD-r²SCAN": 16.0, "HISS": 16.0, "r²SCAN": 11.0}}], "electron_capture": {"reaction": "Ag_Ti(+1) + e⁻ → Ag_Ti(0)", "centre": "attractive", "energy_released_eV": {"HSE06": 2.74, "DD-r²SCAN": 2.74, "HISS": 3.2, "r²SCAN": 1.97}, "barrier_rests_on_an_extended_curve_in": "HSE06, DD-r²SCAN, HISS and r²SCAN", "barrier_on_the_curves_eV": {"HSE06": 0.9, "DD-r²SCAN": 0.98, "HISS": 1.13, "r²SCAN": 0.51}, "Marcus's_barrier_eV": {"HSE06": 1.02, "DD-r²SCAN": 1.13, "HISS": 1.26, "r²SCAN": 0.65}, "emitted_light_eV": {"HSE06": 1.82, "DD-r²SCAN": 1.87, "HISS": 2.17, "r²SCAN": 1.25}, "its_width_at_0_K_eV": {"HSE06": 0.51, "DD-r²SCAN": 0.55, "HISS": 0.64, "r²SCAN": 0.54}, "absorbed_light_that_frees_the_carrier_eV": {"HISS": 4.13}, "doubts_on_the_cross_section": "An attractive centre often captures much faster through its hydrogen-like states.", "direct_multiphonon_cross_section_at_300_K_cm²": {"HSE06": 1.1e-23, "DD-r²SCAN": 5.5e-24, "HISS": 1.2e-24, "r²SCAN": 1.4e-20}, "its_range_among_the_hybrids_in_decades": 1.0, "in_HSE06": {"coupling_eV_per_u½Å": 0.0055, "coupling_taken_at": "Ag_Ti(0)", "Sommerfeld_factor_at_300_K": 1.1, "coefficient_at_300_K_cm³_per_s": 1.4e-16, "cross_section_cm²": {"150 K": 1.3e-24, "450 K": 1.1e-22}, "its_activation_energy_near_300_K_eV": 0.13}}, "hole_capture": {"reaction": "Ag_Ti(0) + h⁺ → Ag_Ti(+1)", "centre": "neutral", "energy_released_eV": {"HSE06": 0.68, "DD-r²SCAN": 0.73, "HISS": 0.95, "r²SCAN": 0.24}, "barrier_on_the_curves_eV": {"HSE06": 0.01, "DD-r²SCAN": 0.0, "HISS": 0.0, "r²SCAN": 0.07}, "Marcus's_barrier_eV": {"HSE06": 0.01, "DD-r²SCAN": 0.0, "HISS": 0.0, "r²SCAN": 0.07}, "absorbed_light_that_frees_the_carrier_eV": {"HSE06": 1.6, "DD-r²SCAN": 1.6, "HISS": 1.99, "r²SCAN": 0.97}, "doubts_on_the_cross_section": "The coupling along the line is very weak, as it is where symmetry forbids it, so other vibrations, or a band just past the edge, may carry the capture.", "direct_multiphonon_cross_section_at_300_K_cm²": {"HSE06": 6.6e-18, "DD-r²SCAN": 3.8e-18, "HISS": 2.7e-18, "r²SCAN": 2.7e-19}, "its_range_among_the_hybrids_in_decades": 0.4, "in_HSE06": {"coupling_eV_per_u½Å": 0.0007, "coupling_taken_at": "Ag_Ti(+1)", "Sommerfeld_factor_at_300_K": 1.0, "coefficient_at_300_K_cm³_per_s": 4.8e-11, "cross_section_cm²": {"150 K": 1e-17, "450 K": 4.8e-18}, "its_activation_energy_near_300_K_eV": -0.02}}, "agreement_between_methods": {"the_level_lies": {"in the gap's lower half": "HSE06, DD-r²SCAN, HISS and r²SCAN"}, "the_lower_barrier_on_the_curves_is": {"the hole's": "HSE06, DD-r²SCAN, HISS and r²SCAN"}, "the_electron's_capture_is": {"inverted": "HSE06, DD-r²SCAN, HISS and r²SCAN"}, "the_hole's_capture_is": {"not inverted": "HSE06, DD-r²SCAN and r²SCAN", "inverted": "HISS"}, "range_of_λ_among_the_hybrids_as_percent_of_its_mean": 18}, "atoms_in_HSE06": {"orbital_that_takes_the_carrier": "By Löwdin's projections at x = 0.5 and one k-point, which can make like atoms differ, it has 26% on Ag1 (mostly d), 17% on O1 (mostly p) and 16% on O6 (mostly p), and 2% on the half of the atoms that is furthest from the defect.", "bonds_and_near_distances_that_change_most_Å_from_+1_to_0": ["O7–Ti4 2.136 → 1.972", "O1–Ag1 1.980 → 2.107", "O6–Ag1 1.985 → 2.105", "O1–Ti2 1.990 → 1.893", "Ti3–O1 1.991 → 1.894", "O6–Ti1 1.985 → 1.890"], "columns": "atom | place at x = 0, in Å from the defect's middle | move to x = 1, in Å | moments at x = 0 and 1, in μB | Bader charges likewise", "nearest_atoms": ["Ag1 | 0.00 0.00 0.00 | 0.00 0.00 0.00 | 0.00 0.37 | 1.65 1.52", "O1 | 1.40 -1.40 0.00 | 0.09 -0.09 0.00 | 0.00 0.18 | -1.04 -1.09", "O2 | 0.90 0.90 1.52 | 0.01 0.01 0.02 | 0.00 0.03 | -1.03 -1.06", "O3 | 0.90 0.90 -1.52 | 0.01 0.01 -0.02 | 0.00 0.04 | -1.03 -1.06", "O4 | -0.91 -0.90 -1.52 | -0.01 -0.01 -0.02 | 0.00 0.03 | -1.03 -1.06", "O5 | -0.91 -0.89 1.52 | -0.01 -0.01 0.02 | 0.00 0.04 | -1.03 -1.06", "O6 | -1.40 1.41 0.00 | -0.09 0.09 0.00 | 0.00 0.17 | -1.05 -1.09", "Ti1 | -2.32 2.25 -1.54 | -0.01 0.04 0.06 | 0.00 0.01 | 2.46 2.46", "Ti2 | 2.37 -2.28 -1.50 | -0.01 0.00 0.01 | 0.00 0.01 | 2.46 2.45", "Ti3 | 2.38 -2.27 1.50 | -0.01 -0.01 -0.02 | 0.00 0.01 | 2.46 2.46", "O7 | 3.16 -3.16 0.00 | 0.06 -0.05 0.00 | 0.00 0.03 | -1.20 -1.22", "Ti4 | 4.67 -4.67 0.00 | -0.06 0.07 0.00 | 0.00 0.00 | 2.45 2.46"]}, "curves_in_HSE06": {"columns": "x | Q in u½Å | the cell's energy in eV above its own minimum, of Ag_Ti(+1) | of Ag_Ti(0). Brackets mark a point that the curve leaves out, as one charge's electrons are changing their state there or before it, and a dash one that wasn't obtained.", "points": ["-1.90 | -4.24 | 2.635 | –", "-1.44 | -3.23 | 1.428 | –", "-0.98 | -2.19 | 0.621 | –", "-0.49 | -1.11 | 0.150 | (1.351)", "0.00 | 0.00 | 0.000 | 0.660", "0.25 | 0.56 | 0.036 | 0.373", "0.50 | 1.12 | 0.141 | 0.167", "0.75 | 1.68 | 0.313 | 0.042", "1.00 | 2.24 | 0.551 | 0.000", "1.46 | 3.26 | (1.124) | 0.147", "1.92 | 4.29 | (1.614) | 0.615", "2.36 | 5.29 | – | (1.290)", "3.49 | 7.81 | – | (4.378)"]}, "repeats": {"HSE06_in_78_sites_at_one_k_point": {"level_above_valence_band_eV": 0.65, "distance_u½Å": 2.24, "relaxation_energies_eV": [0.88, 0.97], "barriers_eV": {"hole": 0.02}, "sum_of_that_cell's_own_two_relaxation_energies_at_those_structures_eV": {"HSE06 in our DFT code": 1.226, "HSE06 in VASP 6.6.1, at 600 eV": 1.221, "the RPA on HSE06's orbitals, in our DFT code, for which one k-point is rough, above all in a narrow gap": 1.148}}, "HSE06_in_324_sites_at_one_k_point": {"level_above_valence_band_eV": 0.64, "distance_u½Å": 5.07, "relaxation_energies_eV": [0.87, 0.98], "barriers_eV": {"hole": 0.02}, "cross_sections_at_300_K_cm²": {"electron": 1.6e-24, "hole": 1.9e-18}}, "hole's_barrier_in_HSE06_by_a_search_in_all_coordinates_eV": "0.01"}, "host_crystal": {"primitive_cell_Å": ["0.0000 0.0000 2.9532", "4.5962 0.0000 0.0000", "0.0000 4.5962 0.0000"], "supercell_matrix": [[3, 0, 2], [-3, 2, 0], [-3, 0, 2]], "nearest_image_Å": 12.8, "means_over_directions_in_r²SCAN": {"optical_permittivity": 7.0, "static_permittivity": 562.0, "mean_longitudinal_optical_phonon_meV": 95}, "masses_of_one_band_and_valley_in_HSE06": {"electron": {"density_of_states": 0.89, "harmonic_mean": 0.84}, "hole": {"density_of_states": 2.6, "harmonic_mean": 2.6}}}, "notes_on_the_results": {"notes_with_values_in_HSE06_unless_they_name_another_method": ["The search for starts, in HSE06 or r²SCAN, met a state well under its own lowest Ag_Ti(+1), at this charge or another, in which the host had rearranged further or another defect had formed. That state wasn't taken as a start.", "When the search's Ag_Ti(0), which is 0.08 eV above the lowest, was given a hole, it relaxed to a state 0.15 eV above the lowest Ag_Ti(+1)."]}, "run_times": ["HSE06 relaxation and search for lower electronic states in our DFT code, 4 runs (144 atoms): 28 to 41 s each on one H100.", "HSE06 in our DFT code: both charges' relaxations, the points of both curves, and the searches for lower electronic states, 3 runs (78 to 324 atoms): 87 to 656 s each on one H100.", "HSE06 relaxation of the perfect supercell, and band edges in the primitive cell, in our DFT code (144 atoms): 18 s on one H200.", "HSE06 electron–phonon couplings with the band edges in our DFT code, 2 runs (144 to 324 atoms): 116 to 629 s each on one H100.", "DD-r²SCAN in our DFT code: both charges' relaxations, the points of both curves, and the searches for lower electronic states (144 atoms): 199 s on one H100.", "DD-r²SCAN relaxation of the perfect supercell, and band edges in the primitive cell, in our DFT code (144 atoms): 30 s on one H200.", "HISS in our DFT code: both charges' relaxations, the points of both curves, and the searches for lower electronic states (144 atoms): 220 s on one H100.", "HISS relaxation of the perfect supercell, and band edges in the primitive cell, in our DFT code (144 atoms): 29 s on one H100.", "r²SCAN in our DFT code: both charges' relaxations, the points of both curves, and the searches for lower electronic states (144 atoms): 1,004 s on 32 vCPUs (AMD EPYC 9755).", "r²SCAN relaxation of the perfect supercell, and band edges in the primitive cell, in our DFT code (144 atoms): 14 s on 32 vCPUs (AMD EPYC).", "HSE06 relaxation of the perfect supercell, and band edges in the primitive cell, in our DFT code, 2 runs (78 to 324 atoms): 12 to 20 s each on one H100.", "HSE06 search for the two states' crossing in all coordinates, in our DFT code, 2 runs (144 atoms): 340 to 1,904 s each on one H100.", "two points in the RPA on HSE06's orbitals in our DFT code, in the small cell, 2 runs (78 atoms): 117 to 182 s each on one H100."]}